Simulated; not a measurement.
{"formula": "DyNi2P2", "space_group": "I4/mmm", "property": "surface energy and work function", "of": {"face": "(1 0 3)", "termination": "Ni, with P at 0.30 Å beneath it as cut"}, "method": {"name": "r²SCAN on a slab", "program": "our DFT code", "known_error": "In our r²SCAN tests, work functions were 0.2 eV too low on average and up to 0.7 (37 faces of 16 crystals), and five elements' mean surface energies within 21% of measurement; compounds' are untested."}, "notes": ["The slab has no spin, so any moment that Ni would take up at the face is left out.", "The surface stress is rough: in our test on one face of a metal, it went from 0.8 to 1.9 N/m with the mesh and the thickness.", "The slab is bare and stoichiometric. A learned potential (PET-OMat) chose its cut and starting positions, from which r²SCAN relaxed it. A reconstruction may have been missed, and no other thickness was tried.", "The remaining notes are on the crystal's structure and ground state.", "Dy is calculated as trivalent, with its 4f electrons held in the core, so their moment and levels are left out. Its PAW file is pslibrary's, regenerated with an added f projector that was set by agreement with VASP."], "structure": {"cell": {"a": 3.857, "c": 9.302}, "sites": [["Dy", "2a", 0, 0, 0], ["Ni", "4d", 0, 0.5, 0.25], ["P", "4e", 0, 0, 0.3759]], "relaxed_in": "r²SCAN", "starting_structure": "a calculated one from the Materials Project", "slab": {"atoms": 30, "thickness_A": 14.5, "surface_cell": {"a": 3.86, "b": 7.67, "gamma": 104.6}}}, "values": {"surface_energy_J_per_m2": 1.11, "work_function_eV": 3.98, "tensile_surface_stress_averaged_over_directions_N_per_m": 1.8, "outer_atoms_move_out_from_slab_middle_A": {"Ni": -0.36}}, "ground_state": {"method": "r²SCAN", "program": "our DFT code", "energy_above_hull_meV_per_atom": 0, "magnetic_order_without_4f_moments": "none"}, "notes_on_the_results": {"notes": ["The cut breaks 21.0 Dy–Ni (3.02 Å), 14.0 Dy–P (2.96 Å), 7.0 Ni–Ni (2.73 Å), 7.0 Ni–P (2.26 Å) and 3.5 P–P (2.31 Å) bonds per nm², for the two new faces together."]}, "run_times": {"this_property": ["The learned potential PET-OMat, first guess at the structure, which DFT may not use (5 atoms): 8 s on 4 vCPUs (AMD EPYC).", "The learned potential PET-OMat, screening and relaxations of candidate slabs, 3 runs (at most 112 atoms): from 25 s (1 face) to 1.9 min (12 faces) on 16 vCPUs, summing to 2.8 min.", "Our DFT code, r²SCAN relaxation in a fixed cell, 3 runs (cell with vacuum): from 30 s (20 atoms, 100 k-points, 4 steps) to 49 s (30 atoms, 50 k-points, 5 steps) on 16 vCPUs (AMD EPYC), summing to 2.0 min.", "Our DFT code, r²SCAN single point, 4 runs: from 34 s (10 atoms, 1,680 k-points) to 77 s (30 atoms, 120 k-points, cell with vacuum) on 16 vCPUs (AMD EPYC), summing to 3.3 min.", "Our DFT code, r²SCAN single point, 2 runs (5 atoms): 54 s (4,275 k-points) and 90 s (3,240 k-points) on 4 vCPUs (AMD EPYC).", "Together these used 2.3 vCPU-hours.", "These runs were for 3 cuts of its faces together."]}}